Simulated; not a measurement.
{"formula": "Nd3Ni13B2", "space_group": "P6/mmm", "property": "relaxed structure and ground state", "method": {"name": "r²SCAN", "program": "our DFT code", "in_general": "The crystal is relaxed with density functional theory in our DFT code, a plane-wave PAW code, using r²SCAN, a meta-GGA functional, with spin. DFT starts from a learned potential's guess (PET-MAD or PET-OMat) where that lies near the starting structure, and from the starting structure too where the guess goes far. A few collinear magnetic orders are tried wherever a moment survives, and the relaxation keeps the starting symmetry unless such an order lowers it. All this is at 0 K, for perfectly ordered crystals, without zero-point energy, spin–orbit coupling, a Hubbard U or long-range dispersion forces.", "caveats": ["In our tests r²SCAN made most magnetic metals' net moments too large, a few by over half. A weak moment can be several times too large, and even a large one may not be real.", "Holding 4f in the core leaves false steps in formation energy. Beyond La's own error against measurement, our sesquioxides in plain r²SCAN are bound too weakly by 0.4 eV for each Pr, 0.25 for Nd and 0.1 for Sm, and too strongly by up to 0.1 for Tb to Er and 0.2 for Tm.", "The steps are smaller in alloys. The energy above competing phases mostly cancels these steps. A frozen 4f shell overstates the lanthanides' contraction. In our r²SCAN tests against measured cells, insulators' volumes were typically 2% too large with Pr or Nd and 1 to 2% too small with Dy to Tm, against 0.5% too large with Y, La or Lu.", "Our PAW files hold the 4f electrons of Nd in the core, as those of a trivalent ion, so its 4f moments and levels are left out unless a method treats that shell by name."]}, "notes": ["Nd is calculated as trivalent, with its 4f electrons held in the core, so their moment and levels are left out. Its PAW file is pslibrary's, regenerated by Quantum ESPRESSO 7.5's atomic code with an added f projector that was set by agreement with VASP.", "Holding 4f in the core leaves false steps in formation energy. Beyond La's own error against measurement, our sesquioxides in plain r²SCAN are bound too weakly by 0.4 eV for each Pr, 0.25 for Nd and 0.1 for Sm, and too strongly by up to 0.1 for Tb to Er and 0.2 for Tm. Gd's and Lu's, with 4f in the valence, are 0.15 and 0.2 too weak on that scale. The steps are smaller in alloys. The energy above competing phases mostly cancels these steps. A frozen 4f shell overstates the lanthanides' contraction. In our r²SCAN tests against measured cells, insulators' volumes were typically 2% too large with Pr or Nd and 1 to 2% too small with Dy to Tm, against 0.5% too large with Y, La or Lu.", "In our tests r²SCAN made most magnetic metals' net moments too large, a few by over half. A weak moment can be several times too large, and even a large one may not be real."], "structure": {"cell": {"a": 4.995, "c": 10.829}, "sites": [["Nd", "1a", 0, 0, 0], ["Nd", "2e", 0, 0, 0.3276], ["Ni", "3g", 0.5, 0, 0.5], ["Ni", "4h", "1/3", "2/3", 0.3196], ["Ni", "6i", 0.5, 0, 0.1329], ["B", "2c", "1/3", "2/3", 0]], "relaxed_in": "r²SCAN", "starting_structure": "a measured one from the Crystallography Open Database", "before_relaxation": {"space_group": "P6/mmm", "cell": {"a": 5.005, "c": 10.904}, "sites": [["Nd", "1a", 0, 0, 0], ["Nd", "2e", 0, 0, 0.328], ["Ni", "3g", 0.5, 0, 0.5], ["Ni", "4h", "1/3", "2/3", 0.323], ["Ni", "6i", 0.5, 0, 0.134], ["B", "2c", "1/3", "2/3", 0]]}}, "values": {"volume_Å3_per_atom": 13.0, "density_g_per_cm3": 8.64, "formation_energy_eV_per_atom": -0.344, "band_gap_eV": 0.0, "magnetic_order_without_4f_moments": "antiferromagnetic", "net_spin_moment_without_4f_moments_μB_per_formula_unit": 0.0, "largest_atomic_spin_moment_without_4f_moments_μB": 0.49}, "measured": ["Measured at an unlisted temperature: a = 5.005 Å and c = 10.904 Å (Dopovidi Akademii Nauk Ukrains'koi RSR, Seriya A: Fiziko-Matematichni Ta Tekhnichni Nauki 43, 87, 1981; COD 1510785). The relaxed volume is 1.1% smaller. In the measured cell, the relaxed fractional coordinates put every atom within 0.04 Å of its measured place."], "notes_on_the_results": {"notes": ["Relaxed Nd₃Ni₁₃B₂: space group P6/mmm, 18 atoms in the primitive cell, 13.00 Å³ per atom, 8.64 g/cm³", "Neighbours: Nd1 has 12 Ni at 2.88 Å, 6 B at 2.88 Å and 2 Nd at 3.55 Å. Nd2 has 18 Ni (6 at 2.88, 6 at 3.12 and 6 at 3.27 Å) and 2 Nd at 3.55 and 3.73 Å. Ni1 has 8 Ni (4 at 2.43 and 4 at 2.50 Å) and 4 Nd at 3.12 Å [icosahedron]. Ni2 has 9 Ni (3 at 2.43, 3 at 2.48 and 3 at 2.88 Å) and 3 Nd at 2.88 Å. Ni3 has 2 B at 2.04 Å (90° apart), 6 Ni (2 at 2.48 and 4 at 2.50 Å) and 4 Nd (2 at 2.88 and 2 at 3.27 Å) [1 more Ni at 2.88 Å]. B has 6 Ni at 2.04 Å and 3 Nd at 2.88 Å [BNi₆Nd₃ tricapped trigonal prism].", "Formation energy: −0.344 eV per atom, from double hcp Nd (space group P6_3/mmc), ferromagnetic fcc Ni (space group Fm-3m) and α-rhombohedral B (space group R-3m).", "Magnetism: undecided, since the lowest states are too close to rank with confidence. One has a net moment of 2.0 μB per formula unit, and the results here are for another, which is antiferromagnetic, with no net moment. Spins are parallel out to 6.61 Å, and opposed in all of the Ni2–Ni2 pairs at 6.92 Å and in none at 6.97 Å. The spins form (001) layers 1.9 to 6.9 Å apart, three up and three down. The moments within atomic spheres, whose radii are about 0.4 of each atom's shortest bond and so grow with it, are Nd2 ±0.05, Ni1 ±0.49, Ni2 ±0.30, Ni3 ±0.10 μB. DFT often gives a metal weak moments that the real one lacks, so these may not be real. Nd's 4f moment is left out, since its 4f electrons are held in the core.", "This is the lowest state found from 22 collinear starts. On the structure relaxed from parallel spins, rougher runs with fewer k-points give the states these energies in meV per magnetic atom, by the share of pairs that are opposed: this order (none of Ni1–Ni1 at 4.99 Å, all of Ni2–Ni2 at 6.92 Å and none at 6.97 Å), −1.5; parallel, 0; 2/3 of Ni1–Ni1 at 4.99 Å (0.4 μB on only 1/7 of the Ni), +17.4. With the full k-points, and relaxed only where that promised a gain, this state lies 2.6 meV per magnetic atom below parallel spins. Relaxing this order promised next to no gain, so its structure is the one to which the parallel start relaxed. The list leaves out the state without moments, which lies at +21. The atoms that count as magnetic here are 54% of the Ni.", "Band gap (r²SCAN): none, so it is a metal. The density of states at the Fermi level, averaged over about 0.1 eV, is 0.52 per eV per atom."]}, "run_times": {"this_calculation": ["The learned potential PET-OMat, first guess at the structure, which DFT may not use (18 atoms): 7 s on 4 vCPUs (AMD EPYC).", "Our DFT code, r²SCAN single point, 8 runs (18 atoms): from 9 s (196 k-points, light settings) to 43 s (196 k-points, spin-polarised, light settings) on 4 vCPUs (AMD EPYC), summing to 3.1 min.", "Our DFT code, r²SCAN single point, 8 runs (spin-polarised): from 10 s (18 atoms, 196 k-points, light settings) to 54 s (36 atoms, 300 k-points) on 16 vCPUs, summing to 2.9 min.", "Our DFT code, r²SCAN relaxation (18 atoms, 256 k-points, spin-polarised, 4 steps): 13 s on 16 vCPUs (AMD EPYC).", "Our DFT code, r²SCAN single point, 11 runs (spin-polarised, light settings): from 25 s (36 atoms, 98 k-points) to 10 min (18 atoms, 196 k-points) on 16 vCPUs, summing to 23 min.", "Our DFT code, r²SCAN single point with band energies (36 atoms, 300 k-points, bands at 66 k-points, spin-polarised): 1.7 min on 16 vCPUs (Intel Xeon).", "Together these used 7.6 vCPU-hours."]}}